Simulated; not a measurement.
{"material": "amorphous Ta₅₆Ti₃₇Nb₇ oxide", "family": "amorphous high-κ oxides", "design": {"base": "Ta", "second": "Nb", "second_percent": 7, "third": "Ti", "third_percent": 37, "fourth": null, "fourth_percent": 0, "nitrogen": 0}, "nominal_atomic_percent": {"Nb": 2.11, "O": 69.83, "Ta": 16.89, "Ti": 11.16}, "method": "One cell of this glass, which learned potentials quenched from the melt and DFT then relaxed. One cell's values scatter about the glass's. Springs kept the hot anions from pairing. So fast a quench leaves more disorder than a real glass has, and the composition may really crystallise or unmix. VASP then calculated the cells in r²SCAN+rVV10 at one k-point, without spin. A cell counts as relaxed if no force is over 0.15 eV/Å. A learned potential proposes how the ions follow a strain or a field, and directions in which it slides are pinned. That can leave one cell's modulus a fifth too high. The moduli are Voigt's averages, an upper bound. Neighbours are counted within 1.32 times the cation's usual distance to its three nearest anions, and their means are over the cations. The mean bond length averages each kind of bond's median. The formation energy is from the elements' crystals and molecules, whose runs had their own cutoff and k-meshes, with no correction. The electrons' responses are plain r²SCAN's. The spectrum is of independent electrons on a finer mesh, with the empty bands raised by HSE06's shift. Tauc's line is fitted where α is 30,000 to 200,000 per cm, and no gap is given where it ends well below the cells' lowest transitions. The index is at 633 nm, from ε∞ in a finite field, with that spectrum's dispersion.", "check_against_measurements": {"summary": "Against measurements on dense films and bulk glasses of oxides and oxynitrides, this method's mean error, and its root-mean-square error in a change, were: density 1% low and 5% (45 cases); Young's modulus 18% low and 21% (29 cases); index 1% high and 3% (34 cases); dielectric constant κ 3% low and 37% (76 cases); Tauc gap 13% low and 23% (31 cases, and 1 with no value). Over amorphous materials of all sorts, they were 1% high and 2% for 50 bond lengths, and 1% high and 13% for 53 coordination numbers. No formation energy or thermal conductivity was compared.", "properties": {"density": {"bar": "met", "least_change_taken_as_resolved": "12%"}, "Young's modulus": {"bar": "missed, with an error in a change of 21% (23% among films), against a bar of 11% and 64% for predicting no change", "least_change_taken_as_resolved": "26%"}, "refractive index": {"bar": "missed, with an error in a change of 4.1% among films, against a bar of 3.5% and 19% for predicting no change", "least_change_taken_as_resolved": "7%"}, "dielectric constant κ": {"bar": "missed, with an error in a change of 37% (45% among films), against a bar of 15% and 90% for predicting no change", "least_change_taken_as_resolved": "57%"}, "Tauc gap": {"bar": "missed, with an error in a change of 23%, against a bar of 9% and 39% for predicting no change", "least_change_taken_as_resolved": "26%"}, "mean bond length": {"bar": "missed, with an error in a change of 2.7% among films, against a bar of 2% and 22% for predicting no change", "least_change_taken_as_resolved": "4%"}, "mean coordination number": {"bar": "missed, with an error in a change of 13% (15% among films), against a bar of 10% and 69% for predicting no change", "least_change_taken_as_resolved": "17%"}}}, "atoms_in_the_cell": {"Nb": 2, "O": 72, "Ta": 18, "Ti": 11}, "density_g_per_cm3": 6.081, "youngs_modulus_gpa": 92.289, "mean_coordination": 5.613, "mean_bond_length_angstrom": 1.939, "formation_energy_ev_per_atom": -3.065, "bulk_modulus_gpa": 71.31, "shear_modulus_gpa": 35.93, "failures": [], "structure_from_the_learned_potential": {"cubic_cell_side_angstrom": 11.334, "positions_angstrom": {"Nb": [[8.616, 2.656, 7.329], [8.015, 10.64, 10.235]], "O": [[1.244, 10.174, 6.771], [3.051, 4.484, 2.252], [7.057, 1.387, 7.19], [9.978, 3.517, 6.194], [6.322, 9.737, 10.043], [3.156, 6.891, 3.176], [8.242, 9.175, 0.408], [3.453, 10.42, 5.955], [8.417, 2.281, 2.465], [0.333, 8.653, 10.821], [2.477, 5.686, 9.086], [9.749, 5.935, 4.561], [8.038, 3.403, 9.0], [1.787, 8.455, 8.726], [0.099, 6.012, 10.151], [0.613, 8.736, 3.964], [5.911, 5.788, 5.819], [9.819, 10.857, 10.89], [1.427, 1.33, 0.773], [6.627, 7.193, 10.812], [0.489, 6.242, 2.775], [7.153, 7.878, 8.086], [4.547, 8.552, 7.699], [10.08, 2.111, 8.684], [7.708, 7.459, 5.72], [9.583, 8.092, 9.083], [0.439, 10.31, 1.532], [7.727, 11.123, 4.608], [6.93, 8.946, 2.92], [2.43, 7.68, 5.855], [7.486, 3.826, 6.393], [6.474, 9.814, 6.309], [3.398, 1.644, 2.292], [7.11, 0.114, 1.903], [1.345, 1.964, 9.133], [8.048, 6.554, 2.034], [5.467, 3.558, 9.745], [10.316, 2.162, 0.088], [9.929, 4.496, 1.869], [5.169, 7.56, 1.539], [7.67, 4.05, 0.535], [3.531, 3.6, 7.931], [5.846, 2.417, 3.336], [4.355, 11.201, 0.916], [5.518, 5.02, 2.025], [2.011, 1.634, 6.201], [9.554, 10.024, 2.694], [1.634, 3.806, 0.06], [0.992, 5.611, 5.172], [0.031, 11.256, 5.083], [5.236, 6.26, 8.323], [4.996, 11.064, 3.645], [7.443, 1.061, 10.455], [2.253, 6.835, 0.562], [9.391, 0.809, 6.535], [0.756, 4.223, 7.427], [4.036, 8.264, 10.317], [9.64, 9.252, 6.556], [11.144, 6.935, 7.337], [9.02, 5.806, 7.023], [0.589, 3.059, 2.756], [3.958, 5.263, 11.051], [7.607, 4.613, 3.791], [1.907, 11.172, 3.418], [10.38, 0.931, 2.873], [5.878, 2.356, 0.832], [2.263, 10.642, 10.798], [10.225, 7.738, 1.551], [5.112, 8.259, 4.935], [2.726, 9.221, 1.478], [11.094, 11.056, 8.657], [8.305, 10.598, 8.407]], "Ta": [[10.235, 2.57, 1.859], [6.1, 9.781, 4.351], [2.108, 2.972, 1.712], [6.808, 3.704, 2.36], [10.685, 10.741, 6.884], [4.25, 4.918, 9.111], [5.37, 0.959, 2.07], [2.797, 8.958, 7.072], [2.47, 11.21, 1.42], [1.566, 7.09, 4.083], [7.051, 7.869, 1.257], [3.98, 6.083, 1.568], [9.925, 6.158, 2.665], [5.903, 7.518, 6.538], [0.029, 7.567, 9.163], [2.377, 8.817, 11.034], [7.014, 2.945, 10.537], [10.889, 5.206, 6.33]], "Ti": [[1.808, 5.469, 10.748], [7.688, 11.166, 6.705], [0.009, 10.414, 3.336], [8.854, 7.635, 7.344], [8.543, 0.264, 3.008], [11.092, 1.273, 9.795], [1.9, 2.823, 7.655], [7.694, 5.38, 5.462], [10.288, 9.37, 0.798], [5.704, 8.111, 9.565], [2.008, 0.049, 5.347]]}}, "structure_relaxed_by_dft": {"cubic_cell_side_angstrom": 11.183, "positions_angstrom": {"Nb": [[8.399, 2.53, 6.886], [8.1, 10.551, 10.093]], "O": [[1.346, 10.415, 7.171], [3.13, 4.593, 2.609], [6.883, 1.188, 7.001], [9.856, 3.406, 5.96], [6.378, 9.73, 9.86], [3.029, 7.043, 3.073], [8.261, 8.989, 0.315], [3.319, 10.304, 5.799], [8.428, 2.223, 2.159], [0.266, 8.426, 10.864], [2.378, 5.498, 9.058], [9.678, 5.918, 4.569], [8.414, 3.101, 8.68], [1.815, 8.253, 8.769], [11.15, 5.953, 10.124], [0.475, 8.555, 3.969], [5.79, 5.654, 5.628], [9.886, 10.718, 10.862], [1.064, 1.467, 1.115], [6.442, 7.132, 10.516], [0.465, 6.033, 2.763], [6.938, 7.885, 7.826], [4.468, 8.587, 7.538], [10.695, 0.887, 8.51], [7.54, 7.309, 5.511], [9.098, 7.581, 8.994], [0.448, 10.14, 1.701], [7.449, 11.065, 4.382], [6.921, 8.757, 2.79], [2.249, 7.662, 5.867], [7.219, 3.587, 5.986], [6.33, 9.614, 6.018], [3.331, 1.714, 2.357], [6.987, 0.093, 1.629], [1.557, 2.07, 9.428], [7.928, 6.316, 1.735], [5.767, 3.727, 9.315], [10.246, 2.15, 11.075], [9.948, 4.321, 1.724], [5.091, 7.56, 1.465], [7.755, 4.13, 0.329], [3.523, 3.551, 7.914], [5.899, 2.417, 3.074], [4.043, 0.248, 0.617], [5.529, 5.03, 1.985], [1.935, 1.797, 6.307], [9.365, 9.919, 2.695], [1.574, 3.895, 0.414], [1.029, 5.456, 5.22], [0.041, 10.904, 5.294], [5.001, 6.297, 8.102], [4.816, 10.853, 3.22], [7.52, 1.094, 10.293], [2.325, 6.897, 0.446], [9.212, 0.799, 6.272], [0.566, 4.144, 7.581], [3.984, 8.551, 10.14], [9.244, 9.257, 6.416], [10.861, 6.904, 7.229], [8.767, 5.626, 6.865], [0.583, 3.085, 3.066], [4.033, 5.179, 10.978], [7.82, 4.612, 3.538], [1.777, 11.148, 3.509], [10.233, 0.927, 3.016], [5.914, 2.455, 0.576], [1.695, 10.72, 10.704], [10.02, 7.6, 1.779], [4.923, 8.124, 4.694], [2.791, 9.312, 1.392], [10.755, 9.43, 8.592], [8.425, 10.587, 8.281]], "Ta": [[10.346, 2.443, 1.769], [5.919, 9.635, 4.077], [2.122, 3.165, 2.06], [6.866, 3.743, 2.105], [10.518, 10.65, 7.223], [4.24, 4.908, 9.045], [5.309, 1.04, 1.787], [2.665, 8.93, 7.088], [2.314, 11.176, 1.566], [1.477, 6.97, 4.069], [6.998, 7.733, 1.087], [3.941, 6.103, 1.575], [9.712, 5.923, 2.665], [5.717, 7.424, 6.311], [10.965, 7.569, 9.06], [2.258, 8.816, 10.832], [7.198, 2.979, 10.197], [10.717, 5.106, 6.305]], "Ti": [[1.598, 5.46, 10.655], [7.627, 10.871, 6.46], [11.1, 10.287, 3.5], [8.682, 7.57, 7.132], [8.375, 0.323, 2.852], [0.286, 1.003, 10.205], [1.849, 2.86, 7.81], [7.595, 5.304, 5.294], [10.182, 9.187, 0.939], [5.607, 8.199, 9.309], [1.914, 0.201, 5.47]]}}, "run_times": ["melt and quench on the learned potential PET-MAD-S 1.6 (with VASP's single points, to correct its pressure), 6 runs (96 to 103 atoms): 3,369 to 5,015 s each on 4 vCPUs (Intel Xeon).", "r²SCAN+rVV10 relaxation in VASP, 6 runs (96 to 103 atoms): 399 to 3,078 s each on 16 vCPUs (AMD EPYC, Intel Xeon).", "r²SCAN response to a field in VASP, 4 runs (96 to 103 atoms): 2,016 to 3,392 s each on 16 vCPUs (AMD EPYC).", "r²SCAN+rVV10 force constants in VASP, 4 runs (96 to 103 atoms): 586 to 1,023 s each on 16 vCPUs (AMD EPYC, Intel Xeon).", "r²SCAN+rVV10 elastic constants in VASP, 6 runs (96 to 103 atoms): 997 to 1,736 s each on 16 vCPUs (AMD EPYC).", "HSE06 levels in VASP, 4 runs (96 to 103 atoms): 179 to 369 s each on 16 vCPUs (AMD EPYC, Intel Xeon).", "r²SCAN optical spectrum in VASP, 4 runs (96 to 103 atoms): 664 to 1,033 s each on 16 vCPUs (AMD EPYC, Intel Xeon).", "r²SCAN response to a field in VASP (again, by damped steps, as the Born charges had missed their sum rule) (103 atoms): 5,090 s on 16 vCPUs (AMD EPYC)."]}